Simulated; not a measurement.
{"formula": "SrAg6Ga4", "space_group": "P-6m2", "property": "Bader charges", "method": {"name": "r²SCAN, with Bader's analysis of the density", "program": "our DFT code", "known_error": "In our tests on over 100 crystals, our DFT code's and VASP's mean charges of an element differed by 0.01 e in the median, and by about 0.3 e at most, in perchlorates, where our DFT code's match a calculation with all the electrons."}, "notes": ["Sites are numbered by element in the order of the structure's list, and are given only where an element's atoms differ by 0.05 e or more.", "A Bader charge is not an oxidation state: in a salt it's usually smaller, and in an alloy it also counts how the atoms share the space.", "Our own script averages the atoms' charges, and gives any maximum of the density on a bond between two like atoms of a non-metal or metalloid to those atoms.", "Electrons between the atoms, as in an electride, count as an atom's unless the density has a maximum there."], "structure": {"cell": {"a": 7.446, "c": 4.385}, "sites": [["Sr", "1a", 0, 0, 0], ["Ag", "3j", 0.5364, 0.4636, 0], ["Ag", "3k", 0.2042, 0.7958, 0.5], ["Ga", "1c", "1/3", "2/3", 0], ["Ga", "3k", 0.7965, 0.2035, 0.5]], "relaxed_in": "r²SCAN", "starting_structure": "a calculated one from the Alexandria database"}, "values": {"mean_charges_e": {"Sr": 1.41, "Ag": -0.29, "Ga": 0.09}, "charges_of_unlike_sites_e": {"Ag1": -0.26, "Ag2": -0.33, "Ga1": 0.25, "Ga2": 0.04}, "mean_basin_volumes_Å3": {"Sr": 19.7, "Ag": 20.4, "Ga": 17.2}}, "ground_state": {"method": "r²SCAN", "program": "our DFT code", "energy_above_hull_meV_per_atom": 71, "magnetic_order": "none"}, "run_times": {"this_property": ["Our DFT code, r²SCAN single point with Bader charges (11 atoms, 539 k-points): 40 s on 4 vCPUs (AMD EPYC)."]}}